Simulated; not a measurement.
{"case": "Si in place of Al, Ga or In at the interface of In₀.₅Al₀.₅As on In₀.₅Ga₀.₅As(001)", "method": "The results below are calculated by density functional theory, and not measured. Each follows the name of its functional. The learned potential PET-MAD relaxed 144 starting structures. From its lowest and displacements of the best, r²SCAN in our DFT code (PAW, 500 eV, Gaussian smearing of 0.1 eV) relaxed 23 to 0.02 eV/Å on a shifted 3×3 k-mesh, and gave the listed sites' values on 7×7. The cell keeps the clean superlattice's size. HSE06, also in our DFT code, ran on the whole cell at r²SCAN's structures. Its value is its difference from r²SCAN on 2×2, added to r²SCAN's. Taking that on 2×2 with another shift instead moves the energies and shifts that are given by up to 0.01 eV. For 1 of HSE06's sites our DFT code warned that a state with a gap or unpaired electrons might lie lower, which wasn't pursued. Band edges are the bulk crystal's in the same functional, placed in the cell by the potential at its atoms. For the lower density, only each region's lowest site, and any undistorted rival of a distorted one, were relaxed again by r²SCAN in a wider cell, with spin where they had it and values on 4×4. The meshes leave a change of under about 0.03 eV between the densities unresolved. A site has spin only where a moment is given. Nothing has spin–orbit coupling.", "check_against_measurements": "Eight partition energies, of B, P and As between Si or Ge and SiGe and of Be and Zn at junctions on GaAs and InP, were compared with values worked out from measured concentrations, after scaling to the measured alloy where that differed. r²SCAN had the preferred side right in all eight and missed them by 0.05 eV (root mean square), and HSE06 by 0.07 eV, against 0.12 eV for guessing no preference. Arsenic was tested only against Ge, and the values on Si are means over two ordered alloys, of which that with 25% Ge gave P no preference. No measurement tested the segregation energies to the interface itself, the shifts, the offsets, any interstitial, any other dopant or host, or any other sort of junction.", "numerical_checks": "In 13 cases at such junctions, r²SCAN single points in VASP came within 0.02 eV of our DFT code's for one segregation energy each and any shift, and a finer k-mesh moved those by up to 0.02 eV. A longer search found no lower site for that energy. In eight more, with Li, Na, Cu, Br, Tl, Pb, Sc and Cd, r²SCAN in VASP came within 0.03 eV.", "limits": "This is one ordered interface at 0 K, with one dopant atom in each cell. It has no steps, dislocations, vacancies, clusters or second phases, which can dominate a real sample, and nothing tests whether so much of the dopant would dissolve.", "interface": "Calculated figures here are r²SCAN's, unless another method is named. The cell is a coherent (001) superlattice of 29 Å of In₀.₅Ga₀.₅As and 29 Å of In₀.₅Al₀.₅As, in the zinc-blende structure, at r²SCAN's lattice constant of In₀.₅Ga₀.₅As (a = 5.890 Å). The In₀.₅Al₀.₅As is stretched by 0.1% in the plane. The In₀.₅Ga₀.₅As is an ordered stand-in for the random alloy, in which every As has two In and two Ga neighbours. Its cations have the CuAu order, along an axis in the interface's plane. The In₀.₅Al₀.₅As is an ordered stand-in for the random alloy, in which every As has two In and two Al neighbours. Its cations have the CuAu order, along an axis in the interface's plane. The two crystals share a plane of As at each interface, which is counted with the crystal below it. The atoms and the period were relaxed in r²SCAN from the ideal lattice's sites. No intermixed or stepped interface was tried, and there are no dislocations.", "definitions": "The segregation energy is that of the cell with Si on the lowest site found at the interface, less that with it on the lowest found in one side's interior, both in place of Al, Ga or In. It is negative where the dopant prefers the interface, which reaches from about 4.6 Å under the boundary to 3.7 Å over it. The boundary is the height at which In₀.₅Ga₀.₅As, below, meets In₀.₅Al₀.₅As. The energies in sites count from that lowest site at the interface. Every cell is neutral and has one dopant, so in an interior too the dopants form a sheet. Its carriers can pass to the other side, 1 to 2 nm away, so that reference isn't a bulk crystal's at a set Fermi level. The shift is the rise that the dopant gives to the bands of In₀.₅Al₀.₅As against those of In₀.₅Ga₀.₅As, from the electrostatic potential at each side's deep atoms, followed along its slope to the boundary. Only one of the cell's two interfaces is doped. An offset is the edge of In₀.₅Al₀.₅As less that of In₀.₅Ga₀.₅As. Sites that replace different atoms are compared at the chemical potentials that the crystals InAs, GaAs and AlAs set. It wasn't tried in place of As or as an interstitial, where it may lie lower.", "dopant_density_in_1e14_per_cm2": 1.44, "segregation_energy_eV": {"from the interior of In₀.₅Ga₀.₅As": {"r2SCAN": 0.03, "HSE06": 0.02}, "from the interior of In₀.₅Al₀.₅As": {"r2SCAN": -0.23, "HSE06": -0.2}}, "band_offset_shift_eV": {"r2SCAN": null, "HSE06": null}, "lowest_site_at_the_interface": {"relaxed_in": "r2SCAN", "place": "the fourth atomic layer of In₀.₅Ga₀.₅As", "sort": "in place of In", "height_over_the_boundary_A": -4.4, "neighbours": "4 As at 2.42 to 2.43 Å", "replaces_atom": 65}, "partition_energy_eV": {"inside In₀.₅Al₀.₅As less inside In₀.₅Ga₀.₅As": {"r2SCAN": 0.27, "HSE06": 0.22}}, "band_offsets_eV": {"r2SCAN": {"clean": {"valence": -0.21, "conduction": 0.67}}, "HSE06": {"clean": {"valence": -0.21, "conduction": 0.61}}}, "at_a_lower_density_in_r2SCAN": {"dopant_density_in_1e14_per_cm2": 0.72, "segregation_energy_eV": {"from the interior of In₀.₅Ga₀.₅As": 0.06, "from the interior of In₀.₅Al₀.₅As": -0.26}, "band_offset_shift_eV": null, "neighbours_at_the_interface": "4 As at 2.41 Å"}, "sites": [{"relaxed_in": "r2SCAN", "place": "the interior of In₀.₅Ga₀.₅As", "sort": "in place of In", "height_over_the_boundary_A": -16.2, "neighbours": "4 As at 2.42 Å", "replaces_atom": 33, "counts_as_the_interface": false, "energy_eV": {"r2SCAN": -0.03, "HSE06": -0.02}}, {"relaxed_in": "r2SCAN", "place": "the interior of In₀.₅Ga₀.₅As", "sort": "in place of Ga", "height_over_the_boundary_A": -16.2, "neighbours": "4 As at 2.44 to 2.45 Å", "replaces_atom": 35, "counts_as_the_interface": false, "energy_eV": {"r2SCAN": 0.08}}, {"relaxed_in": "r2SCAN", "place": "the eighth atomic layer of In₀.₅Ga₀.₅As", "sort": "in place of In", "height_over_the_boundary_A": -10.3, "neighbours": "4 As at 2.42 Å", "replaces_atom": 49, "counts_as_the_interface": false, "energy_eV": {"r2SCAN": -0.03}}, {"relaxed_in": "r2SCAN", "place": "the fourth atomic layer of In₀.₅Ga₀.₅As", "sort": "in place of In", "height_over_the_boundary_A": -4.4, "neighbours": "4 As at 2.42 to 2.43 Å", "replaces_atom": 65, "counts_as_the_interface": true, "energy_eV": {"r2SCAN": 0.0, "HSE06": 0.0}, "band_offset_shift_eV": {"r2SCAN": null, "HSE06": null}}, {"relaxed_in": "r2SCAN", "place": "the fourth atomic layer of In₀.₅Ga₀.₅As", "sort": "in place of Ga", "height_over_the_boundary_A": -4.4, "neighbours": "4 As at 2.44 to 2.45 Å", "replaces_atom": 67, "counts_as_the_interface": true, "energy_eV": {"r2SCAN": 0.13}, "band_offset_shift_eV": {"r2SCAN": null}}, {"relaxed_in": "r2SCAN", "place": "the second atomic layer of In₀.₅Ga₀.₅As", "sort": "in place of In", "height_over_the_boundary_A": -1.5, "neighbours": "4 As at 2.42 Å", "replaces_atom": 73, "counts_as_the_interface": true, "energy_eV": {"r2SCAN": 0.02, "HSE06": 0.01}, "band_offset_shift_eV": {"r2SCAN": null, "HSE06": null}}, {"relaxed_in": "r2SCAN", "place": "the second atomic layer of In₀.₅Ga₀.₅As", "sort": "in place of Ga", "height_over_the_boundary_A": -1.5, "neighbours": "4 As at 2.45 to 2.46 Å", "replaces_atom": 75, "counts_as_the_interface": true, "energy_eV": {"r2SCAN": 0.17}, "band_offset_shift_eV": {"r2SCAN": null}}, {"relaxed_in": "r2SCAN", "place": "the interior of In₀.₅Al₀.₅As", "sort": "in place of Al", "height_over_the_boundary_A": 13.2, "neighbours": "4 As at 2.47 Å", "replaces_atom": 115, "counts_as_the_interface": false, "energy_eV": {"r2SCAN": 0.3}}, {"relaxed_in": "r2SCAN", "place": "the interior of In₀.₅Al₀.₅As", "sort": "in place of In", "height_over_the_boundary_A": 13.2, "neighbours": "4 As at 2.47 Å", "replaces_atom": 113, "counts_as_the_interface": false, "energy_eV": {"r2SCAN": 0.23, "HSE06": 0.2}}], "change_in_an_electrons_potential_energy": {"about": "In r²SCAN, with the dopant on that lowest site: the median over the other atoms in slices of 4 Å, against the deep atoms of In₀.₅Ga₀.₅As.", "height_over_the_boundary_A": [-26, -22, -18, -14, -10, -6, -2, 1, 6, 10, 14, 18, 22, 26, 29], "eV": [0.06, 0.06, 0.04, 0.0, -0.06, -0.16, -0.21, -0.14, -0.1, -0.07, -0.04, -0.01, 0.01, 0.04, 0.05]}, "why_null": ["For r²SCAN's shift, HSE06's shift, the lower density's shift and a shift in sites: the doped cell has a partly filled band or bent bands, so that the shift depends on where it's read."], "structures": {"about": "Cartesian positions in Å, both relaxed in r²SCAN. The doped one has the lowest site at the interface, and began from PET-MAD's relaxed structure. Atoms count from 1.", "cell": [[8.3297, 0.0, 0.0], [0.0, 8.3297, 0.0], [0.0, 0.0, 58.8056]], "boundary_z": 28.64, "clean": ["In -0.001 0.000 0.704", "In 4.164 4.165 0.704", "Ga 4.164 0.000 0.711", "Ga -0.001 4.165 0.711", "As 2.163 -0.084 2.178", "As 6.328 4.081 2.178", "As 6.165 0.085 2.178", "As 2.000 4.249 2.178", "In 2.082 2.082 3.646", "In 6.247 6.247 3.646", "Ga 2.082 6.247 3.648", "Ga 6.247 2.082 3.648", "As 4.247 1.999 5.118", "As 0.082 6.164 5.118", "As 4.082 6.330 5.118", "As -0.083 2.166 5.118", "In -0.001 0.000 6.588", "In 4.164 4.165 6.588", "Ga 4.164 0.000 6.588", "Ga -0.001 4.165 6.588", "As 2.165 -0.083 8.059", "As 6.330 4.082 8.059", "As 6.164 0.083 8.059", "As 1.999 4.248 8.059", "In 2.082 2.082 9.529", "In 6.247 6.247 9.529", "Ga 2.082 6.247 9.529", "Ga 6.247 2.082 9.529", "As 4.247 1.999 11.000", "As 0.082 6.164 11.000", "As 4.081 6.330 11.000", "As -0.084 2.165 11.000", "In 0.000 0.000 12.470", "In 4.164 4.165 12.470", "Ga 4.164 0.000 12.470", "Ga -0.001 4.165 12.470", "As 2.165 -0.083 13.941", "As 6.330 4.082 13.941", "As 6.164 0.083 13.941", "As 1.999 4.248 13.941", "In 2.082 2.082 15.411", "In 6.247 6.247 15.411", "Ga 2.082 6.247 15.411", "Ga 6.247 2.082 15.411", "As 4.247 1.999 16.882", "As 0.082 6.164 16.882", "As 4.081 6.330 16.882", "As -0.084 2.165 16.882", "In -0.001 0.000 18.353", "In 4.164 4.165 18.353", "Ga 4.164 0.000 18.352", "Ga -0.001 4.165 18.352", "As 2.165 -0.083 19.823", "As 6.330 4.082 19.823", "As 6.164 0.083 19.823", "As 1.999 4.248 19.823", "In 2.082 2.083 21.294", "In 6.247 6.247 21.294", "Ga 2.082 6.247 21.293", "Ga 6.247 2.082 21.293", "As 4.248 2.000 22.764", "As 0.083 6.165 22.764", "As 4.081 6.330 22.764", "As -0.084 2.165 22.764", "In -0.001 0.000 24.235", "In 4.164 4.165 24.235", "Ga 4.164 0.000 24.233", "Ga -0.001 4.165 24.233", "As 2.166 -0.081 25.704", "As 6.331 4.083 25.704", "As 6.162 0.082 25.704", "As 1.997 4.246 25.704", "In 2.082 2.083 27.178", "In 6.247 6.247 27.178", "Ga 2.082 6.247 27.171", "Ga 6.247 2.082 27.170", "As 4.251 1.997 28.646", "As 0.086 6.162 28.646", "As 4.077 6.333 28.646", "As -0.088 2.168 28.646", "In -0.001 0.000 30.116", "In 4.164 4.165 30.116", "Al 4.164 0.000 30.113", "Al -0.001 4.165 30.113", "As 2.172 -0.088 31.584", "As 6.337 4.077 31.584", "As 6.156 0.088 31.584", "As 1.992 4.253 31.585", "In 2.082 2.082 33.056", "In 6.247 6.247 33.056", "Al 2.082 6.247 33.054", "Al 6.247 2.082 33.054", "As 4.254 1.994 34.525", "As 0.089 6.158 34.525", "As 4.074 6.337 34.525", "As -0.091 2.172 34.525", "In -0.001 0.000 35.995", "In 4.164 4.165 35.995", "Al 4.164 0.000 35.994", "Al -0.001 4.165 35.994", "As 2.171 -0.089 37.464", "As 6.336 4.076 37.464", "As 6.157 0.089 37.465", "As 1.992 4.254 37.465", "In 2.082 2.083 38.934", "In 6.247 6.247 38.934", "Al 2.082 6.248 38.934", "Al 6.247 2.083 38.934", "As 4.254 1.994 40.404", "As 0.089 6.158 40.404", "As 4.075 6.337 40.404", "As -0.090 2.172 40.404", "In -0.001 0.000 41.874", "In 4.164 4.165 41.874", "Al 4.164 0.000 41.874", "Al -0.001 4.165 41.874", "As 2.171 -0.089 43.344", "As 6.336 4.076 43.344", "As 6.157 0.090 43.344", "As 1.993 4.254 43.344", "In 2.082 2.083 44.813", "In 6.247 6.248 44.813", "Al 2.082 6.248 44.814", "Al 6.247 2.083 44.814", "As 4.253 1.993 46.283", "As 0.089 6.158 46.283", "As 4.075 6.337 46.283", "As -0.090 2.172 46.283", "In -0.001 0.000 47.753", "In 4.164 4.165 47.753", "Al 4.164 0.000 47.753", "Al -0.001 4.165 47.753", "As 2.171 -0.089 49.223", "As 6.336 4.076 49.223", "As 6.158 0.090 49.223", "As 1.993 4.255 49.223", "In 2.082 2.083 50.692", "In 6.247 6.248 50.692", "Al 2.082 6.248 50.693", "Al 6.247 2.083 50.693", "As 4.253 1.993 52.163", "As 0.088 6.158 52.163", "As 4.075 6.337 52.163", "As -0.090 2.172 52.163", "In -0.001 0.000 53.631", "In 4.164 4.165 53.631", "Al 4.164 0.000 53.634", "Al -0.001 4.165 53.634", "As 2.170 -0.090 55.103", "As 6.334 4.075 55.103", "As 6.159 0.090 55.103", "As 1.994 4.255 55.103", "In 2.082 2.083 56.571", "In 6.247 6.248 56.571", "Al 2.082 6.248 56.575", "Al 6.247 2.083 56.575", "As 4.250 1.996 58.042", "As 0.085 6.160 58.042", "As 4.079 6.334 58.042", "As -0.086 2.170 58.042"], "doped": ["In 0.018 0.006 0.719", "In 4.183 4.171 0.718", "Ga 4.183 0.007 0.725", "Ga 0.018 4.171 0.725", "As 2.183 -0.077 2.194", "As 6.347 4.088 2.193", "As 6.183 0.091 2.194", "As 2.019 4.256 2.193", "In 2.101 2.090 3.666", "In 6.265 6.254 3.666", "Ga 2.101 6.254 3.667", "Ga 6.266 2.090 3.667", "As 4.266 2.009 5.140", "As 0.101 6.172 5.138", "As 4.100 6.337 5.140", "As -0.064 2.174 5.138", "In 0.019 0.008 6.611", "In 4.184 4.173 6.616", "Ga 4.184 0.008 6.611", "Ga 0.019 4.173 6.612", "As 2.184 -0.074 8.084", "As 6.351 4.092 8.087", "As 6.183 0.092 8.084", "As 2.016 4.256 8.087", "In 2.099 2.089 9.560", "In 6.269 6.259 9.560", "Ga 2.100 6.258 9.558", "Ga 6.267 2.090 9.558", "As 4.267 2.008 11.029", "As 0.104 6.180 11.036", "As 4.100 6.342 11.029", "As -0.066 2.169 11.036", "In 0.019 0.009 12.522", "In 4.184 4.175 12.498", "Ga 4.184 0.010 12.504", "Ga 0.019 4.175 12.500", "As 2.193 -0.070 13.989", "As 6.348 4.093 13.972", "As 6.174 0.090 13.989", "As 2.020 4.257 13.971", "In 2.114 2.102 15.457", "In 6.254 6.248 15.457", "Ga 2.105 6.249 15.449", "Ga 6.262 2.100 15.450", "As 4.274 2.039 16.946", "As 0.102 6.162 16.914", "As 4.094 6.311 16.945", "As -0.064 2.180 16.914", "In 0.021 0.006 18.366", "In 4.185 4.175 18.485", "Ga 4.184 0.009 18.366", "Ga 0.018 4.170 18.394", "As 2.185 -0.070 19.838", "As 6.396 4.085 19.930", "As 6.185 0.082 19.835", "As 1.972 4.255 19.928", "In 2.078 2.051 21.353", "In 6.289 6.292 21.351", "Ga 2.089 6.303 21.344", "Ga 6.279 2.035 21.345", "As 4.268 2.008 22.779", "As 0.104 6.314 22.904", "As 4.100 6.335 22.777", "As -0.066 2.020 22.905", "Si 0.017 0.001 24.251", "In 4.184 4.172 24.242", "Ga 4.183 0.006 24.216", "Ga 0.018 4.168 24.275", "As 2.041 -0.088 25.585", "As 6.345 4.087 25.711", "As 6.325 0.091 25.586", "As 2.021 4.245 25.711", "In 2.061 2.055 27.136", "In 6.299 6.278 27.136", "Ga 2.049 6.259 27.139", "Ga 6.315 2.074 27.139", "As 4.270 1.959 28.559", "As 0.095 6.163 28.649", "As 4.093 6.378 28.561", "As -0.062 2.169 28.651", "In 0.016 0.001 30.118", "In 4.179 4.168 30.011", "Al 4.181 0.004 30.079", "Al 0.014 4.167 30.112", "As 2.198 -0.085 31.564", "As 6.326 4.076 31.540", "As 6.163 0.092 31.565", "As 2.032 4.260 31.540", "In 2.104 2.094 33.027", "In 6.253 6.242 33.027", "Al 2.106 6.246 33.028", "Al 6.253 2.091 33.027", "As 4.267 1.999 34.507", "As 0.103 6.157 34.489", "As 4.090 6.339 34.508", "As -0.076 2.181 34.490", "In 0.014 0.004 35.961", "In 4.179 4.169 35.981", "Al 4.179 0.004 35.976", "Al 0.014 4.169 35.969", "As 2.182 -0.085 37.441", "As 6.354 4.081 37.445", "As 6.176 0.094 37.441", "As 2.004 4.258 37.445", "In 2.095 2.086 38.917", "In 6.264 6.253 38.916", "Al 2.095 6.253 38.916", "Al 6.264 2.086 38.916", "As 4.269 1.998 40.386", "As 0.104 6.164 40.390", "As 4.090 6.342 40.386", "As -0.075 2.176 40.390", "In 0.015 0.005 41.863", "In 4.181 4.170 41.859", "Al 4.180 0.005 41.859", "Al 0.016 4.170 41.861", "As 2.188 -0.084 43.332", "As 6.352 4.081 43.332", "As 6.172 0.094 43.332", "As 2.010 4.259 43.331", "In 2.099 2.088 44.805", "In 6.263 6.252 44.805", "Al 2.099 6.252 44.804", "Al 6.263 2.088 44.804", "As 4.270 1.999 46.277", "As 0.105 6.163 46.276", "As 4.091 6.342 46.276", "As -0.073 2.177 46.276", "In 0.016 0.005 47.748", "In 4.181 4.170 47.749", "Al 4.181 0.005 47.749", "Al 0.016 4.170 47.749", "As 2.188 -0.084 49.220", "As 6.353 4.081 49.220", "As 6.175 0.095 49.220", "As 2.009 4.259 49.220", "In 2.099 2.088 50.693", "In 6.264 6.253 50.693", "Al 2.099 6.253 50.693", "Al 6.264 2.088 50.693", "As 4.271 1.998 52.165", "As 0.106 6.163 52.165", "As 4.093 6.343 52.164", "As -0.072 2.178 52.165", "In 0.017 0.006 53.636", "In 4.182 4.171 53.636", "Al 4.182 0.006 53.638", "Al 0.017 4.171 53.638", "As 2.188 -0.084 55.109", "As 6.353 4.081 55.109", "As 6.177 0.096 55.109", "As 2.012 4.261 55.109", "In 2.100 2.088 56.581", "In 6.265 6.253 56.581", "Al 2.100 6.253 56.584", "Al 6.265 2.088 56.584", "As 4.268 2.002 58.052", "As 0.104 6.167 58.053", "As 4.097 6.341 58.053", "As -0.068 2.175 58.053"]}, "run_times": ["r²SCAN relaxation in our DFT code, 24 runs (160 atoms): 357 to 1,067 s each on 16 vCPUs (AMD EPYC).", "search of the dopant's sites with the learned potential PET-MAD (160 atoms): 190 s on 16 vCPUs (Intel Xeon).", "r²SCAN single point in our DFT code, 13 runs (2 to 160 atoms): 6 to 253 s each on 16 vCPUs (AMD EPYC, Intel Xeon).", "r²SCAN single point in our DFT code, 19 runs (160 atoms): 263 to 615 s each on 32 vCPUs (AMD EPYC).", "r²SCAN relaxation in our DFT code, 5 runs (160 to 320 atoms): 137 to 674 s each on 32 vCPUs (AMD EPYC).", "r²SCAN single point in our DFT code, 5 runs (160 to 320 atoms): 244 to 1,592 s each on 60 vCPUs (AMD EPYC, Intel Xeon).", "HSE06 single point in our DFT code, 10 runs (160 atoms): 187 to 269 s each on 32 vCPUs (AMD EPYC).", "HSE06 single point in our DFT code, 2 runs (2 atoms): 10 to 11 s each on 16 vCPUs (AMD EPYC).", "r²SCAN band edges of a bulk crystal in our DFT code, 4 runs (8 atoms): 7 to 19 s each on 16 vCPUs (AMD EPYC).", "HSE06 band edges of a bulk crystal in our DFT code, 2 runs (8 atoms): 29 to 33 s each on 16 vCPUs (AMD EPYC)."]}